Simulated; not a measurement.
{"series": "the reactions of one O vacancy (at O131, a vacancy of O) in a stack of Al₂O₃ on cation-terminated In₀.₅Ga₀.₅As(001), by the reagent", "what_changes": "the reagent", "about": "These values are gathered from the members' own records, and the series may have further members that aren't given here. A pair of members is compared in the methods that have both. The methods disagree on it if two put it in opposite orders, each by more than any stated margin, and it's otherwise too close to tell if one is within that margin. Signs are counted likewise. A percentage is null where the mean size is within the margin. Agreement between methods doesn't show that they're right.", "quantities": [{"quantity": "the barrier from the start, in eV", "methods_and_checks": [{"for": ["H that leaves", "a proton that strips its H"], "about": "Plane-wave PAW DFT, with waves that fade out about a cutoff of 510 eV and end at 561, the one k-point (¼, ¼, ¼) and 0.01 eV of Gaussian smearing. A learned potential proposed each route, and r²SCAN and HSE06 each relaxed its ends and its elastic band, unless a member's note says otherwise. The other hybrids are single points on HSE06's path, and the other functionals on r²SCAN's. Each member has its own lowest route, so the partner atoms can differ, as well as what the series changes. A route has a start and an end. Each is this route's own local minimum, with the reactants or the products side by side, and their lowest form can lie well under it. Against 10 measured activation energies of H₂'s reaction with dangling bonds and of the H's loss, with zero-point terms, HSE06 was 0.35 eV off on average (16% of their size). That missed our marks, but beat predicting no change between like cases. The others' mean misses were: HISS 0.36 eV (17%), r²SCAN 0.39 eV (18%). At the Si and Ge of a channel, its barriers counted from H₂ in the gas were on average 0.33 eV too low (21%), and its energies to free an H atom 0.48 eV too high (18%). Some of the measured barriers count from H₂ dissolved in the oxide, which could move that first error by 0.1 eV (6%) either way. Those are all in Si, SiGe, SiC or SiO₂, and no other material's, passivant's or step's energy was checked. On Al₂O₃ on cation-terminated In₀.₅Ga₀.₅As(001): The disorder of so small a cell leaves a built-in field of about 0.5 V/nm in the film, in HSE06, which shifts its levels with depth."}, {"for": ["H₂"], "about": "Plane-wave PAW DFT, with waves that fade out about a cutoff of 510 eV and end at 561, the one k-point (¼, ¼, ¼) and 0.01 eV of Gaussian smearing. A learned potential proposed each route, and r²SCAN and HSE06 each relaxed its ends and its elastic band, unless a member's note says otherwise. The other hybrids are single points on HSE06's path, and the other functionals on r²SCAN's. Each member has its own lowest route, so the partner atoms can differ, as well as what the series changes. A route has a start and an end. Each is this route's own local minimum, with the reactants or the products side by side, and their lowest form can lie well under it. A site alone was relaxed once from the clean stack's structure, with no search for lower forms. Against 10 measured activation energies of H₂'s reaction with dangling bonds and of the H's loss, with zero-point terms, HSE06 was 0.35 eV off on average (16% of their size). That missed our marks, but beat predicting no change between like cases. The others' mean misses were: HISS 0.36 eV (17%), r²SCAN 0.39 eV (18%). At the Si and Ge of a channel, its barriers counted from H₂ in the gas were on average 0.33 eV too low (21%), and its energies to free an H atom 0.48 eV too high (18%). Some of the measured barriers count from H₂ dissolved in the oxide, which could move that first error by 0.1 eV (6%) either way. Those are all in Si, SiGe, SiC or SiO₂, and no other material's, passivant's or step's energy was checked. On Al₂O₃ on cation-terminated In₀.₅Ga₀.₅As(001): The disorder of so small a cell leaves a built-in field of about 0.5 V/nm in the film, in HSE06, which shifts its levels with depth."}], "members": [{"member": "H that leaves", "note": "The step is H in the O vacancy → the vacancy + H on a nearby anion, in a cell of charge +1. In r²SCAN another route's end, with the products placed otherwise, lies 0.17 eV under this one's, so the barrier from there is that much higher. The two paths differ in whether Al181–H263 changes, so some of the functionals' spread may come from that.", "HSE06": 2.4, "HISS": 2.58, "r²SCAN": 2.44}, {"member": "H₂", "note": "The step is the O vacancy + H₂ → 2 H on its cations. In r²SCAN the start's H₂ is stretched, so it is bound to the site and not free. The two paths differ in whether O165–Al213 changes, so some of the functionals' spread may come from that.", "HSE06": 0.1, "HISS": 0.16, "r²SCAN": 0.04, "r²SCAN+rVV10": 0.04, "RPBE": 0.07}, {"member": "a proton that strips its H", "note": "The step is H in the O vacancy + H on a nearby anion → the vacancy + H₂, in a cell of charge +2.", "HSE06": 0.48, "HISS": 0.45, "r²SCAN": 0.39}], "agreement": {"margin": 0.05, "all methods": {"on_each_member's_sign": {"agree": 2, "disagree": 0, "too_close_to_tell": 1}, "on_each_pair's_order": {"agree": 3, "disagree": 0}}, "HISS against HSE06": {"on_each_member's_sign": {"agree": 3, "disagree": 0}, "on_each_pair's_order": {"agree": 3, "disagree": 0}, "mean_difference": 0.07, "mean_absolute_difference_as_percent_of_the_mean_size": 9.1, "mean_absolute_difference_in_changes_between_members_as_percent_of_their_mean_size": 9.1}, "r²SCAN against HSE06": {"on_each_member's_sign": {"agree": 2, "disagree": 0, "too_close_to_tell": 1}, "on_each_pair's_order": {"agree": 3, "disagree": 0}, "mean_difference": -0.0367, "mean_absolute_difference_as_percent_of_the_mean_size": 6.4, "mean_absolute_difference_in_changes_between_members_as_percent_of_their_mean_size": 5.7}}}, {"quantity": "the reverse barrier, in eV", "methods_and_checks": [{"for": ["H that leaves", "a proton that strips its H"], "about": "Plane-wave PAW DFT, with waves that fade out about a cutoff of 510 eV and end at 561, the one k-point (¼, ¼, ¼) and 0.01 eV of Gaussian smearing. A learned potential proposed each route, and r²SCAN and HSE06 each relaxed its ends and its elastic band, unless a member's note says otherwise. The other hybrids are single points on HSE06's path, and the other functionals on r²SCAN's. Each member has its own lowest route, so the partner atoms can differ, as well as what the series changes. A route has a start and an end. Each is this route's own local minimum, with the reactants or the products side by side, and their lowest form can lie well under it. Against 10 measured activation energies of H₂'s reaction with dangling bonds and of the H's loss, with zero-point terms, HSE06 was 0.35 eV off on average (16% of their size). That missed our marks, but beat predicting no change between like cases. The others' mean misses were: HISS 0.36 eV (17%), r²SCAN 0.39 eV (18%). At the Si and Ge of a channel, its barriers counted from H₂ in the gas were on average 0.33 eV too low (21%), and its energies to free an H atom 0.48 eV too high (18%). Some of the measured barriers count from H₂ dissolved in the oxide, which could move that first error by 0.1 eV (6%) either way. Those are all in Si, SiGe, SiC or SiO₂, and no other material's, passivant's or step's energy was checked. On Al₂O₃ on cation-terminated In₀.₅Ga₀.₅As(001): The disorder of so small a cell leaves a built-in field of about 0.5 V/nm in the film, in HSE06, which shifts its levels with depth."}, {"for": ["H₂"], "about": "Plane-wave PAW DFT, with waves that fade out about a cutoff of 510 eV and end at 561, the one k-point (¼, ¼, ¼) and 0.01 eV of Gaussian smearing. A learned potential proposed each route, and r²SCAN and HSE06 each relaxed its ends and its elastic band, unless a member's note says otherwise. The other hybrids are single points on HSE06's path, and the other functionals on r²SCAN's. Each member has its own lowest route, so the partner atoms can differ, as well as what the series changes. A route has a start and an end. Each is this route's own local minimum, with the reactants or the products side by side, and their lowest form can lie well under it. A site alone was relaxed once from the clean stack's structure, with no search for lower forms. Against 10 measured activation energies of H₂'s reaction with dangling bonds and of the H's loss, with zero-point terms, HSE06 was 0.35 eV off on average (16% of their size). That missed our marks, but beat predicting no change between like cases. The others' mean misses were: HISS 0.36 eV (17%), r²SCAN 0.39 eV (18%). At the Si and Ge of a channel, its barriers counted from H₂ in the gas were on average 0.33 eV too low (21%), and its energies to free an H atom 0.48 eV too high (18%). Some of the measured barriers count from H₂ dissolved in the oxide, which could move that first error by 0.1 eV (6%) either way. Those are all in Si, SiGe, SiC or SiO₂, and no other material's, passivant's or step's energy was checked. On Al₂O₃ on cation-terminated In₀.₅Ga₀.₅As(001): The disorder of so small a cell leaves a built-in field of about 0.5 V/nm in the film, in HSE06, which shifts its levels with depth."}], "members": [{"member": "H that leaves", "note": "The step is H in the O vacancy → the vacancy + H on a nearby anion, in a cell of charge +1. In r²SCAN another route's end, with the products placed otherwise, lies 0.17 eV under this one's, so the barrier from there is that much higher. The two paths differ in whether Al181–H263 changes, so some of the functionals' spread may come from that.", "HSE06": 0.16, "HISS": 0.2, "r²SCAN": 0.07}, {"member": "H₂", "note": "The step is the O vacancy + H₂ → 2 H on its cations. In r²SCAN the start's H₂ is stretched, so it is bound to the site and not free. The two paths differ in whether O165–Al213 changes, so some of the functionals' spread may come from that.", "HSE06": 1.97, "HISS": 2.21, "r²SCAN": 2.0, "r²SCAN+rVV10": 1.98, "RPBE": 1.67}, {"member": "a proton that strips its H", "note": "The step is H in the O vacancy + H on a nearby anion → the vacancy + H₂, in a cell of charge +2.", "HSE06": 0.04, "HISS": 0.06, "r²SCAN": 0.04}], "agreement": {"margin": 0.05, "all methods": {"on_each_member's_sign": {"agree": 2, "disagree": 0, "too_close_to_tell": 1}, "on_each_pair's_order": {"agree": 2, "disagree": 0, "too_close_to_tell": 1}}, "HISS against HSE06": {"on_each_member's_sign": {"agree": 2, "disagree": 0, "too_close_to_tell": 1}, "on_each_pair's_order": {"agree": 3, "disagree": 0}, "mean_difference": 0.1, "mean_absolute_difference_as_percent_of_the_mean_size": 13.8, "mean_absolute_difference_in_changes_between_members_as_percent_of_their_mean_size": 11.4}, "r²SCAN against HSE06": {"on_each_member's_sign": {"agree": 2, "disagree": 0, "too_close_to_tell": 1}, "on_each_pair's_order": {"agree": 2, "disagree": 0, "too_close_to_tell": 1}, "mean_difference": -0.02, "mean_absolute_difference_as_percent_of_the_mean_size": 5.5, "mean_absolute_difference_in_changes_between_members_as_percent_of_their_mean_size": 6.2}}}, {"quantity": "the reaction energy, in eV", "methods_and_checks": [{"for": ["H that leaves", "a proton that strips its H"], "about": "Plane-wave PAW DFT, with waves that fade out about a cutoff of 510 eV and end at 561, the one k-point (¼, ¼, ¼) and 0.01 eV of Gaussian smearing. A learned potential proposed each route, and r²SCAN and HSE06 each relaxed its ends and its elastic band, unless a member's note says otherwise. The other hybrids are single points on HSE06's path, and the other functionals on r²SCAN's. Each member has its own lowest route, so the partner atoms can differ, as well as what the series changes. A route has a start and an end. Each is this route's own local minimum, with the reactants or the products side by side, and their lowest form can lie well under it. Against 10 measured activation energies of H₂'s reaction with dangling bonds and of the H's loss, with zero-point terms, HSE06 was 0.35 eV off on average (16% of their size). That missed our marks, but beat predicting no change between like cases. The others' mean misses were: HISS 0.36 eV (17%), r²SCAN 0.39 eV (18%). At the Si and Ge of a channel, its barriers counted from H₂ in the gas were on average 0.33 eV too low (21%), and its energies to free an H atom 0.48 eV too high (18%). Some of the measured barriers count from H₂ dissolved in the oxide, which could move that first error by 0.1 eV (6%) either way. Those are all in Si, SiGe, SiC or SiO₂, and no other material's, passivant's or step's energy was checked. On Al₂O₃ on cation-terminated In₀.₅Ga₀.₅As(001): The disorder of so small a cell leaves a built-in field of about 0.5 V/nm in the film, in HSE06, which shifts its levels with depth."}, {"for": ["H₂"], "about": "Plane-wave PAW DFT, with waves that fade out about a cutoff of 510 eV and end at 561, the one k-point (¼, ¼, ¼) and 0.01 eV of Gaussian smearing. A learned potential proposed each route, and r²SCAN and HSE06 each relaxed its ends and its elastic band, unless a member's note says otherwise. The other hybrids are single points on HSE06's path, and the other functionals on r²SCAN's. Each member has its own lowest route, so the partner atoms can differ, as well as what the series changes. A route has a start and an end. Each is this route's own local minimum, with the reactants or the products side by side, and their lowest form can lie well under it. A site alone was relaxed once from the clean stack's structure, with no search for lower forms. Against 10 measured activation energies of H₂'s reaction with dangling bonds and of the H's loss, with zero-point terms, HSE06 was 0.35 eV off on average (16% of their size). That missed our marks, but beat predicting no change between like cases. The others' mean misses were: HISS 0.36 eV (17%), r²SCAN 0.39 eV (18%). At the Si and Ge of a channel, its barriers counted from H₂ in the gas were on average 0.33 eV too low (21%), and its energies to free an H atom 0.48 eV too high (18%). Some of the measured barriers count from H₂ dissolved in the oxide, which could move that first error by 0.1 eV (6%) either way. Those are all in Si, SiGe, SiC or SiO₂, and no other material's, passivant's or step's energy was checked. On Al₂O₃ on cation-terminated In₀.₅Ga₀.₅As(001): The disorder of so small a cell leaves a built-in field of about 0.5 V/nm in the film, in HSE06, which shifts its levels with depth."}], "members": [{"member": "H that leaves", "note": "The step is H in the O vacancy → the vacancy + H on a nearby anion, in a cell of charge +1. In r²SCAN another route's end, with the products placed otherwise, lies 0.17 eV under this one's, so the barrier from there is that much higher. The two paths differ in whether Al181–H263 changes, so some of the functionals' spread may come from that.", "HSE06": 2.24, "HISS": 2.38, "r²SCAN": 2.37}, {"member": "H₂", "note": "The step is the O vacancy + H₂ → 2 H on its cations. In r²SCAN the start's H₂ is stretched, so it is bound to the site and not free. The two paths differ in whether O165–Al213 changes, so some of the functionals' spread may come from that.", "HSE06": -1.87, "HISS": -2.06, "r²SCAN": -1.95, "r²SCAN+rVV10": -1.94, "RPBE": -1.6}, {"member": "a proton that strips its H", "note": "The step is H in the O vacancy + H on a nearby anion → the vacancy + H₂, in a cell of charge +2.", "HSE06": 0.44, "HISS": 0.4, "r²SCAN": 0.34}], "agreement": {"margin": 0.05, "all methods": {"on_each_member's_sign": {"agree": 3, "disagree": 0}, "on_each_pair's_order": {"agree": 3, "disagree": 0}}, "HISS against HSE06": {"on_each_member's_sign": {"agree": 3, "disagree": 0}, "on_each_pair's_order": {"agree": 3, "disagree": 0}, "mean_difference": -0.03, "mean_absolute_difference_as_percent_of_the_mean_size": 8.1, "mean_absolute_difference_in_changes_between_members_as_percent_of_their_mean_size": 8.0}, "r²SCAN against HSE06": {"on_each_member's_sign": {"agree": 3, "disagree": 0}, "on_each_pair's_order": {"agree": 3, "disagree": 0}, "mean_difference": -0.0167, "mean_absolute_difference_as_percent_of_the_mean_size": 6.8, "mean_absolute_difference_in_changes_between_members_as_percent_of_their_mean_size": 5.6}}}]}